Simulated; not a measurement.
{"title": "Diffusion of Cu through Ru₂Al₃, by Al vacancies", "series": ["Cu in intermetallic compounds, on a host atom's site", "Guests in Ru₂Al₃, on the Al site"], "method": "Plane-wave PAW DFT in our DFT code, in a neutral periodic cell of the ideal crystal, of fixed size, at 0 K, with no zero-point energy or spin–orbit coupling. The learned potential PET-MAD-S 1.6 proposed starting structures, and gives none of the values. r²SCAN relaxed them with quicker settings: a 2×2×2 k-mesh, a smearing of 0.2 eV, coarser grids, larger cores for a host's late metals, and plane waves that fade out around 390 eV. r²SCAN's energies are single points at those structures, on a 5×5×5 mesh (interpolated from a coarser one) with that cutoff at 450 eV and a search for lower electronic and magnetic states, and are extrapolated from a smearing of 0.1 eV to none. PBEsol, RPBE and optB86b-vdW gave single points on the coarse mesh, with spin only where r²SCAN has moments and with those structures stretched to each one's own lattice, and take r²SCAN's correction for the mesh.", "search": "The potential found 31 forms and tried 88 paths between them. r²SCAN then made 31 relaxations, screened the saddles that could matter by single points, and made 7 climbing-image elastic bands, from bent starts. No saddle's vibrations were calculated. The search allows one vacancy, within 5.0 Å of the guest, and at most one host atom on a wrong site, so it leaves out clusters of vacancies. This is diffusion through the perfect lattice, while in a real film grain boundaries are often much faster.", "definitions": "The migration barrier is the highest saddle of the lowest path found on which the guest can travel without end, over the defect's lowest form. The pair has to travel as a whole, so the vacancy must also get round the guest, or leave it and come back. A binding energy is positive where the two attract. The activation energies are the highest saddle over the lone guest on its site, with and without the cost of making the vacancy, and hold at low temperature while few guests are paired. But where a vacancy costs less than the binding energy, most guests on these sites are paired in equilibrium, so the one with equilibrium vacancies counts from the pair, and equals the migration barrier. Clusters aren't allowed for. A guest that prefers another sort of site has to pay that difference too. A removed host atom goes to a reservoir at either of two limits. Each is where the host meets that pure element (hexagonal close-packed Ru; face-centred cubic Al) or, if that comes first, where the other element's vacancies cost nothing. Each method has its own limits, which are named as in r²SCAN. These are outer bounds, which ignore antisites, the host's other compounds and any that the guest would form. A relaxation volume is by how much the defect would swell the crystal at a fixed shape (which the bulk modulus also assumes), and directions are on the conventional cell's three axes.", "known_errors": "Against measurements, the main method's activation energies with equilibrium vacancies, taken at a pure element's chemical potential or midway between the two and not at these records' narrower limits, were 51% off on average (2.25 eV, and at worst 101% too high, for Mo in MoSi₂) for 10 cases in TiC, ZrC, NbC, NiAl, MoSi₂, TiSi₂, CoSi₂ and TiN, and 9 were too high. That misses our mark for the values. The other functionals erred alike. The cell's size and the search's limits explain a part. The rest, which wasn't tested, is probably that real samples are off stoichiometry, and diffuse by clusters of defects or along boundaries. So diffusion in a real film may be many decades faster. The barrier wasn't checked apart from the other terms. In tests, a final mesh 1.6 times as dense moved 9 barriers by 0.01 eV on average (0.4% of their size, and 0.03 eV at most), and 21 vacancies' formation energies by 0.03 eV on average (1.4% of their size, and 0.13 eV at most). Cells of twice the size moved 14 barriers by 0.09 eV on average (3.0% of their size, and 0.39 eV at most), and 12 vacancies' formation energies by 0.07 eV on average (2.3% of their size, and 0.29 eV at most). VASP in our DFT code's place moved 7 barriers by 0.01 eV on average (0.3% of their size, and 0.02 eV at most), and 4 vacancies' formation energies by 0.01 eV on average (0.3% of their size, and 0.02 eV at most). The search can miss a lower path or form. Of 53 routes that a test searched again, twice as hard and with other potentials, 4 ended with a saddle or a resting form over 0.1 eV lower, and 2 with one that much higher, by up to 23% of the barrier. Binding energies are less sure in proportion. The denser mesh moved 7 of them by 0.03 eV on average (9% of their size, and 0.06 eV at most), and the larger cells moved 10 by 0.04 eV (10%, and 0.14 eV at most).", "doubts": ["Some of these results are doubtful; see the notes after them."], "host": {"name": "Ru₂Al₃", "structure": "Os₂Al₃ type", "space_group": "I4/mmm (139)", "r²SCAN lattice constants, Å": [3.077, 3.077, 14.287], "r²SCAN bulk modulus, GPa": 194, "supercell": "125 sites, at least 13.01 Å from their images", "formation energy, eV per atom": {"r²SCAN": -0.77, "PBEsol": -0.67, "RPBE": -0.67, "optB86b-vdW": -0.67}, "r²SCAN mean Bader charges, e": {"Ru": -2.96, "Al": 1.98}, "r²SCAN chemical potentials, in eV from the pure elements'": {"Ru-rich": {"Ru": 0.0, "Al": -1.28}, "Al-rich": {"Ru": -1.91, "Al": 0.0}}}, "values": {"migration barrier, eV": {"r²SCAN": 0.91, "PBEsol": 0.83, "RPBE": 0.76, "optB86b-vdW": 0.77}, "vacancy's formation energy, eV": {"against pure Al": {"r²SCAN": 3.28, "PBEsol": 3.15, "RPBE": 2.89, "optB86b-vdW": 2.98}, "Ru-rich": {"r²SCAN": 2.0, "PBEsol": 2.03, "RPBE": 1.77, "optB86b-vdW": 1.87}, "Al-rich": {"r²SCAN": 3.28, "PBEsol": 3.15, "RPBE": 2.89, "optB86b-vdW": 2.98}}, "activation energy with equilibrium vacancies, eV": {"Ru-rich": {"r²SCAN": 2.91, "PBEsol": 2.85, "RPBE": 2.55, "optB86b-vdW": 2.66}, "Al-rich": {"r²SCAN": 4.18, "PBEsol": 3.97, "RPBE": 3.67, "optB86b-vdW": 3.77}}, "binding energy of the lowest pair, eV": {"r²SCAN": 0.0, "PBEsol": 0.0, "RPBE": -0.01, "optB86b-vdW": -0.02}, "activation energy at a fixed concentration of vacancies, eV": {"r²SCAN": 0.91, "PBEsol": 0.82, "RPBE": 0.78, "optB86b-vdW": 0.79}, "the path's highest hop that moves the guest": {"in which": "the guest moves 2.08 Å", "its top over the lowest pair, eV": {"r²SCAN": 0.4, "PBEsol": 0.41, "RPBE": 0.29, "optB86b-vdW": 0.34}}, "directions": "That barrier is for travel within the (0 0 1) plane or any equivalent. A vacancy that goes further than 5.0 Å from the guest wasn't tried, and might open more directions at that barrier.", "migration barrier in all three dimensions (an upper bound), eV": {"r²SCAN": 2.61, "PBEsol": 2.43, "RPBE": 2.26, "optB86b-vdW": 2.32}, "agreement": "r²SCAN, PBEsol, RPBE and optB86b-vdW put the migration barrier from 0.76 to 0.91 eV, a spread of 16% of r²SCAN's value."}, "rates": {"about": "Each is log₁₀ of a rate in s⁻¹, as ν exp(−E/kT) with that functional's energy. ν is 5.3 THz, the frequency in a sine-shaped well of the limiting hop's r²SCAN height, length and mass. That leaves out the entropy and the number of equivalent hops, which can add two or more decades, and an error of 0.1 eV is 0.75 decades at 400 °C.", "one pair's passages over the highest saddle": {"100 °C": {"r²SCAN": 0.5, "PBEsol": 1.6, "RPBE": 2.4, "optB86b-vdW": 2.3}, "400 °C": {"r²SCAN": 5.9, "PBEsol": 6.5, "RPBE": 7.0, "optB86b-vdW": 6.9}, "800 °C": {"r²SCAN": 8.5, "PBEsol": 8.8, "RPBE": 9.1, "optB86b-vdW": 9.1}}}, "the lowest form, in r²SCAN": {"form": "The guest is on a site of Al, 0.17 Å from its centre. Empty site: Al (3.1 Å from the guest).", "guest's nearest atoms' distances, Å": {"Al": [2.52, 2.52, 2.53, 2.53, 2.95, 3.01, 3.01, 3.05], "Ru": [2.57, 2.57, 2.61, 2.61, 2.85]}, "guest's Bader charge, e": -0.62, "guest's Bader volume, Å³": 14.0, "guest's moment, μB": 0.02, "relaxation volume, Å³": -9.1, "atoms around the guest (x y z from it, Å)": "Al 1.57 -1.40 -1.39; Al 1.58 1.39 -1.39; Al -1.47 -1.48 -1.43; Al -1.47 1.48 -1.43; Ru 1.58 -1.43 1.44; Ru 1.58 1.43 1.44; Ru -1.53 1.53 1.46; Ru -1.53 -1.53 1.46; Ru 0.02 0.00 -2.85; Al -0.02 0.00 2.95; Al 0.04 3.01 0.18; Al 0.04 -3.01 0.18; Al -3.05 0.00 0.19"}, "the highest saddle, in r²SCAN": {"on a hop in which": "an atom of Al moves 2.42 Å", "that atom's nearest atoms' distances, Å": {"Cu": [2.45], "Ru": [2.45, 2.48, 3.0, 3.11, 3.14, 3.18], "Al": [2.56, 2.6, 2.63, 3.15]}, "guest's nearest atoms' distances, Å": {"Al": [2.45, 2.52, 2.54, 2.66, 2.87, 2.93, 3.03, 3.12], "Ru": [2.56, 2.57, 2.64, 2.68, 2.81]}, "guest's Bader charge, e": -0.57, "guest's Bader volume, Å³": 13.9, "guest's moment, μB": 0.0, "relaxation volume, Å³": -8.4, "atoms around the guest (x y z from it, Å)": "Al 2.27 -0.68 -0.61; Al -1.47 -1.42 -1.46; Al -1.43 1.53 -1.44; Ru -1.51 -1.47 1.46; Ru 1.60 1.50 1.34; Ru -1.51 1.60 1.45; Al 1.53 1.61 -1.46; Ru 1.56 -1.47 1.60; Ru 0.09 0.03 -2.81; Al 0.12 -2.87 0.12; Al 0.00 0.10 2.93; Al -3.03 0.07 0.18; Al 0.03 3.11 0.18"}, "path": {"about": "Energies here are r²SCAN's with the quicker settings, over form A, which is the lowest with the final ones. These hops can be repeated without end, and each round advances the guest by 1.54 Å along [0 1 0] on average.", "forms": {"A": {"energy, eV": 0.0, "form": "The guest is on a site of Al, 0.17 Å from its centre. Empty site: Al (3.1 Å from the guest)."}, "B": {"energy, eV": 0.13, "form": "The guest is on a site of Al, 0.31 Å from its centre. Empty site: Al (2.4 Å from the guest)."}}, "hops": [{"from": "A", "to": "B", "in which": "an atom of Al moves 2.42 Å", "top, eV": 0.91}, {"from": "B", "to": "B", "in which": "the guest moves 2.08 Å", "top, eV": 0.41}, {"from": "B", "to": "A", "in which": "an atom of Al moves 2.42 Å", "top, eV": 0.91}]}, "notes_on_the_results": {"doubts": ["A host atom's hop limits the path, and atoms can take wrong sites well under its top. Cycles with two host atoms on wrong sites weren't tried, so the barrier is an upper bound."]}, "run_times": ["r²SCAN relaxation of the perfect supercell, in our DFT code (125 atoms): 48 s on 16 vCPUs (AMD EPYC).", "r²SCAN single points at the full cutoff, on the fine mesh with a search for lower electronic states, and on the coarse mesh, in our DFT code, 9 runs (124 to 125 atoms): 29 to 48 s each on one H100.", "single points in PBEsol, RPBE, optB86b-vdW, in our DFT code, 4 runs (124 to 125 atoms): 12 to 58 s each on one H100.", "relaxations of a reference crystal or molecule in each functional, in our DFT code, 8 runs (1 to 5 atoms): 5 to 53 s each on 8 vCPUs (AMD EPYC).", "a search for forms and paths with the learned potential PET-MAD-S 1.6, which only proposes structures (124 atoms): 1,395 s on 8 vCPUs (AMD EPYC).", "a stretch of the search for the lowest path, which is many r²SCAN relaxations and elastic bands, in our DFT code (124 atoms): 159 s on one H100.", "a search for single sites' forms with the learned potential PET-MAD-S 1.6, which only proposes structures, 2 runs (124 to 125 atoms): 108 to 643 s each on 4 vCPUs (AMD EPYC, Intel Xeon).", "r²SCAN relaxations of one site, in our DFT code, 2 runs (124 to 125 atoms): 105 to 258 s each on 8 vCPUs (AMD EPYC, AMD EPYC 9755)."]}